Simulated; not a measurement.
{"formula": "RbScO2", "space_group": "P6_3/mmc", "property": "lattice thermal conductivity", "of": {"temperature_K": 600}, "method": {"name": "the phonons' Boltzmann equation with three-phonon, four-phonon and isotope scattering, and wave-like tunnelling between branches, on forces from r²SCAN", "program": "The DFT code, phono3py 4.13 and FourPhonon 1.3, with our own scripts for the force constants", "known_error": "In our test of r²SCAN near 300 K on 7 crystals with such strongly damped phonons, it was typically a factor of 1.4 from the measured value, and mostly too low."}, "notes": ["The conductivity is a mean over directions, for the perfect lattice as it is at 0 K, whether or not that survives to this temperature.", "The force constants were fitted to the forces in 78 randomly displaced supercells, with Born charges found by perturbation theory with r²SCAN.", "The strongest bonds set the cubic forces' share, which says little of a loosely held atom.", "The carriers' medians are weighted by the heat that each mode carries, and that of the free path needn't be the product of the other two. These medians follow whichever modes still carry the heat, so more scattering can raise them.", "Branches are counted from the lowest at each wavevector.", "The phonons' mesh has 1,445 wavevectors, and a listed mode's share of the heat is that of all its equivalent wavevectors together. The modes nearest Γ also stand for the longer waves that the mesh misses, so their shares, and those of the lowest frequencies, depend on the mesh.", "Tunnelling between branches is in the conductivity, and is left out of the shares of the heat and of the medians.", "Wavevectors q are in the reciprocal axes of the conventional cell.", "The remaining notes are on the crystal's structure and ground state.", "The gap in r²SCAN is typically 20 to 30% too narrow, by our tests."], "caution": "Some of these results are doubtful; see the notes after them.", "structure": {"cell": {"a": 3.249, "c": 12.786}, "sites": [["Rb", "2c", "1/3", "2/3", 0.25], ["Sc", "2a", 0, 0, 0], ["O", "4f", "1/3", "2/3", 0.584]], "relaxed_in": "r²SCAN", "starting_structure": "a measured one from the Crystallography Open Database"}, "values": {"conductivity_W_per_m_K": 4.3, "conductivity_by_axis_W_per_m_K": {"a": 4.7, "b": 4.7, "c": 3.4}, "isotopically_pure_conductivity_W_per_m_K": 4.3, "conductivity_in_100_nm_grains_W_per_m_K": 3.5, "conductivity_by_axis_within_one_100_nm_grain_W_per_m_K": {"a": 4.1, "b": 4.1, "c": 2.2}, "frequency_below_which_heat_is_carried_in_100_nm_grains_cm-1": {"50%": 114, "90%": 312}, "percent_of_heat_by_the_lowest_three_branches_in_100_nm_grains": 35, "lattice_thermal_diffusivity_mm2_per_s": 1.6, "isochoric_heat_capacity_MJ_per_m3_K": 2.7, "heat_carriers": {"median_free_path_nm": 7.3, "median_speed_km_per_s": 3.5, "median_lifetime_ps": 2.9, "percent_of_heat_capacity_that_carries_half_the_heat": 2.4}, "frequency_below_which_heat_is_carried_cm-1": {"50%": 91, "90%": 277}, "percent_of_heat_by_frequency_cm-1": {"0 to 50": 26, "50 to 100": 27, "100 to 150": 20, "150 to 200": 7, "200 to 250": 7, "250 to 300": 3, "300 to 350": 3, "350 to 400": 2, "over 400": 4}, "percent_of_heat_by_branch": {"1": 13, "2": 16, "3": 17, "4": 8, "5": 9, "6": 5, "7 to 24": 32}, "modes_that_carry_the_most_heat": [{"branch": 2, "at": "q = (1/17, 0, 1/5)", "equivalent_wavevectors": 12, "frequency_cm-1": 36, "speed_km_per_s": 4.4, "lifetime_ps": 28, "percent_of_heat": 6.2}, {"branch": 3, "at": "q = (0, 0, 1/5)", "equivalent_wavevectors": 2, "frequency_cm-1": 35, "speed_km_per_s": 6.8, "lifetime_ps": 52, "percent_of_heat": 4.3}, {"branch": 3, "at": "q = (1/17, 0, 0)", "equivalent_wavevectors": 6, "frequency_cm-1": 47, "speed_km_per_s": 6.0, "lifetime_ps": 12, "percent_of_heat": 3.1}, {"branch": 3, "at": "q = (1/17, 0, 1/5)", "equivalent_wavevectors": 12, "frequency_cm-1": 52, "speed_km_per_s": 5.5, "lifetime_ps": 7.8, "percent_of_heat": 2.9}, {"branch": 2, "at": "q = (1/17, 0, 0)", "equivalent_wavevectors": 6, "frequency_cm-1": 29, "speed_km_per_s": 3.8, "lifetime_ps": 25, "percent_of_heat": 2.7}, {"branch": 1, "at": "q = (1/17, 0, 1/5)", "equivalent_wavevectors": 12, "frequency_cm-1": 32, "speed_km_per_s": 3.6, "lifetime_ps": 16, "percent_of_heat": 2.5}, {"branch": 2, "at": "q = (1/17, 0, 2/5)", "equivalent_wavevectors": 12, "frequency_cm-1": 51, "speed_km_per_s": 4.1, "lifetime_ps": 10, "percent_of_heat": 1.6}, {"branch": 1, "at": "q = (1/17, 1/17, 1/5)", "equivalent_wavevectors": 12, "frequency_cm-1": 46, "speed_km_per_s": 3.9, "lifetime_ps": 11, "percent_of_heat": 1.6}], "heat_capacity_weighted_anharmonic_linewidth_percent_of_frequency": 5.6, "cubic_forces_at_classical_thermal_displacements_percent_of_harmonic": 21, "four_phonon_percent_of_heat_carrying_phonons_scattering": 15, "tunnelling_percent_of_conductivity": 8}, "ground_state": {"method": "r²SCAN", "program": "dft", "energy_above_hull_meV_per_atom": 0, "magnetic_order": "none"}, "notes_on_the_results": {"notes": ["The conductivity would be 19% higher without four-phonon scattering, and 2% lower in the relaxation-time approximation.", "Our own correction for the longest sound waves, which phono3py's mesh samples poorly, gives 9% of the conductivity.", "The grains' walls are taken to scatter every phonon. The conductivity in grains includes 0.35 W/(m K) of tunnelling, which was calculated again with the walls' scattering added to the modes' widths. The values by axis within one grain include tunnelling.", "Tunnelling isn't calculated again for the mean values without four-phonon scattering and with one isotope of each element, but is held at 0.35 W/(m K).", "By the fitted force constants, the lowest optical mode at Γ is 70 cm⁻¹, moving the atoms mostly perpendicular to c, with 100% of its kinetic energy on Rb; and the lowest mode of the waves that double the cell, at A, is 38 cm⁻¹, moving the atoms mostly perpendicular to c, with 53% of its kinetic energy on Rb, 29% on Sc and 19% on O. Under 40 cm⁻¹ the fit can be off by tens of cm⁻¹, and can hide a weak instability. A mode can be low because its atoms are heavy, so these shares needn't show which atom is held most loosely.", "At 600 K its phonons are strongly damped. Heat then also shifts their frequencies, which is left out, and can change the value by a third or more.", "A separate calculation of its harmonic spectrum, by frozen waves, found no imaginary mode at its own wavevectors."]}, "run_times": {"this_property": ["Drawing of randomly displaced supercells: 1 s on 4 vCPUs (AMD EPYC).", "r²SCAN single point, 82 runs: from 5 s (24 atoms, 8 k-points) to 63 s (40 atoms, 4 k-points) on 4 vCPUs, summing to 19 min.", "r²SCAN DFPT permittivity and Born charges with their ground state (8 atoms, 98 k-points, further k-points of its own for the field's response): 9 s on 4 vCPUs (Intel Xeon 6975P-C).", "phono3py and FourPhonon, phonon Boltzmann transport with three-phonon scattering and randomly sampled four-phonon processes, after a fit of force constants to given forces (8 atoms, 1,445 three-phonon q-points): 3.4 min on 16 vCPUs (Intel Xeon).", "Together these used 2.2 vCPU-hours."]}}